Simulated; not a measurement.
{"material": "amorphous SiO₂/largely crystalline HfO₂ with an oxide layer of 75% Be and 25% Sr", "family": "dipole layers between amorphous silica and largely crystalline hafnia", "design": {"dopant": "Be", "codopant": "Sr", "share": 25}, "added_cations_1e14_per_cm2": {"Be": 5.44, "Sr": 1.81}, "method": "Learned potentials made this structure. NEP89 quenched the two films, and PET-MAD relaxed them, and then, with every mass set to 25 u, melted the middle of the stack at 5000 K, held it at 3200 K for 4.5 ps, cooled it to 1400 K in 9 ps and then to 100 K, and relaxed it. r²SCAN at 500 eV (PAW, Γ point, dipole correction) then relaxed it for up to 12 steps, towards 0.12 eV/Å. Atoms tagged 0 stayed where the potentials put them, and those tagged 2 moved as one body. The undoped stacks' and crystalline oxides' values were calculated beforehand in the DFT code, with the same PAW files. A threshold shift is the vacuum step of a blank, which is the same stack with a layer of HfO₂, less this stack's.", "check_against_measurements": "This method missed its check: for six elements, differences between mean shifts were 0.32 V off, where 0.25 was allowed and predicting no change gives 0.44. That supports a large change's direction, and not its size. The other quantities are unchecked. No measured shift was compared for Be. Measured with Sr alone, in other stacks: the most negative of five caps of unknown dose (Kirsch et al., Applied Physics Letters, 2008), whose shifts were 0.25 to 0.6 V in size (Sivasubramani et al., VLSI Symposium 2007).", "limits": "There is no silicon channel, gate metal or fixed charge, and the layer was put at the interface by hand. The potentials have no explicit long-range electrostatics. PET-MAD's energies favour large dipoles more than r²SCAN's do, so it probably exaggerates differences between layers. The slab's free faces can set its gap. The melt's height is fixed by an assumed volume for each oxide, which the added thickness mostly repeats.", "note": "This is one small glass. Its step scatters from glass to glass by 0.6 to 1.2 V, depending on the layer, so only the mean of many is a prediction. A state's shares are as the DFT code divides it among the atoms, and another division would give other shares.", "zero_of_the_shifts": "The blank only adds HfO₂ to HfO₂, which should shift nothing, yet its vacuum step lies 0.26 ± 0.05 V from that of the stack with no layer, for an unknown cause. So the zero of these shifts is unsure by about that much, and those from the blank were mostly more negative than the measured ones.", "threshold_shift_of_all_cells_V": {"mean": -0.321, "standard_error": 0.072, "cells": 128, "mean_from_the_stack_with_no_layer": -0.056}, "r2SCAN": {"vacuum_step_hafnia_less_silica_eV": -1.147, "slab_gap_eV": 3.98, "highest_filled_state_shares": {"O": 0.94, "Si": 0.02, "Hf": 0.01, "Be": 0.02, "Sr": 0.0}, "lowest_empty_state_shares": {"O": 0.39, "Si": 0.0, "Hf": 0.6, "Be": 0.0, "Sr": 0.0}, "threshold_shift_V": -0.714, "largest_force_left_eV_per_angstrom": 0.09, "dopants": {"Be": {"effective_coordination_number": 3.07, "oxygen_bond_angstrom": 1.594, "share_of_its_oxygens_on_Si": 0.56, "share_of_its_oxygens_on_Hf": 0.44}, "Sr": {"effective_coordination_number": 5.15, "oxygen_bond_angstrom": 2.572, "share_of_its_oxygens_on_Si": 0.73, "share_of_its_oxygens_on_Hf": 0.36}}, "Si_O_Si_bridges": 39, "oxygens_on_one_Si": 17, "O_O_bonds": 0}, "structure_from_the_learned_potentials": {"cell_angstrom": [10.5, 10.5, 28.0], "elements": "O O O O Si O Si O O O O O Si O O Si Si Si O Si Si O O O Si O Si O O Si O O O Si O O O O O Si Si O O Si O O O O O Si Si O O O O O O Si Si O Si O O O Si Si O O Si O O Si O Hf Hf O O O O O O O O O O O O Hf O O Hf Hf O O O Hf Hf O O Hf O Hf Hf O Hf Hf Hf Hf O O Hf O Hf O O O O O O O O O O Hf O O O O Hf Hf Hf Hf O O O O Hf O Hf O O Hf O O Be Be O Be O O O O Be Be O O Sr O Sr Be", "tags": "0100111100100001010001101111000100100000111011001000101111110001101011012121122222111221122212221112111211211122221211112111212221121222222121111111111111111111", "positions_angstrom": [[7.958, 3.794, 7.655], [6.348, 8.807, 10.042], [5.118, 6.359, 5.354], [9.864, 5.05, 6.104], [2.973, 9.542, 9.692], [1.002, 2.77, 9.879], [4.444, 4.323, 10.228], [7.735, 8.924, 12.204], [9.252, 0.925, 7.806], [0.346, 1.408, 5.673], [4.256, 3.733, 11.665], [6.62, 9.999, 7.668], [1.799, 3.466, 8.617], [5.679, 4.941, 7.443], [5.818, 0.955, 5.496], [3.044, 5.897, 14.135], [1.825, 1.175, 6.35], [6.978, 9.901, 11.14], [1.164, 7.209, 6.561], [4.845, 2.131, 6.046], [5.746, 4.946, 5.811], [5.961, 3.854, 9.674], [8.02, 1.52, 13.189], [1.703, 10.051, 6.356], [0.896, 1.253, 10.51], [5.954, 0.313, 11.93], [8.004, 5.019, 12.879], [8.936, 5.383, 14.276], [5.318, 7.782, 7.684], [0.31, 5.913, 7.135], [3.46, 8.271, 6.01], [2.867, 6.506, 12.592], [8.858, 8.914, 8.835], [5.643, 9.071, 8.618], [3.314, 8.387, 10.797], [2.117, 8.838, 8.435], [7.311, 4.863, 5.346], [4.976, 3.59, 5.294], [1.847, 2.175, 7.638], [2.095, 8.552, 6.836], [9.781, 7.694, 9.29], [4.143, 4.687, 14.16], [7.94, 0.38, 10.208], [9.296, 1.217, 6.176], [8.84, 3.808, 12.175], [3.283, 3.856, 9.153], [4.357, 10.012, 8.935], [9.771, 6.56, 8.161], [3.933, 7.03, 14.964], [6.4, 3.652, 8.127], [5.002, 7.804, 6.084], [8.697, 2.614, 5.6], [0.016, 7.519, 10.619], [8.28, 0.032, 5.627], [0.048, 0.125, 9.706], [10.346, 1.501, 11.744], [4.298, 5.972, 10.324], [9.069, 0.028, 9.122], [9.349, 2.345, 12.738], [8.092, 6.403, 12.082], [6.719, 10.214, 6.031], [3.318, 1.574, 5.773], [5.481, 2.404, 7.556], [2.44, 1.791, 13.014], [1.35, 1.864, 14.189], [8.514, 4.124, 6.158], [2.309, 0.357, 10.433], [6.064, 8.851, 5.406], [8.557, 5.011, 15.816], [5.394, 7.409, 12.304], [1.253, 4.799, 7.868], [4.042, 7.074, 11.486], [6.283, 2.423, 20.882], [9.177, 9.4, 18.453], [7.748, 2.421, 22.275], [3.513, 10.092, 14.056], [10.444, 4.18, 19.091], [1.03, 5.924, 20.885], [1.03, 9.428, 20.882], [1.032, 2.427, 20.892], [9.006, 9.437, 20.684], [3.794, 7.677, 22.641], [7.529, 1.963, 17.577], [0.528, 2.175, 17.413], [2.644, 4.193, 17.926], [6.6, 4.169, 22.704], [3.757, 9.438, 20.686], [5.722, 5.807, 14.962], [6.503, 4.739, 13.338], [3.792, 4.175, 22.652], [5.17, 7.672, 21.175], [7.752, 5.92, 22.274], [2.627, 7.47, 17.841], [1.355, 7.676, 22.694], [9.008, 2.424, 20.693], [5.164, 0.674, 21.174], [6.329, 3.797, 17.595], [10.408, 2.667, 13.946], [4.958, 2.329, 17.124], [10.414, 0.677, 21.177], [4.911, 0.593, 19.032], [4.937, 8.99, 14.996], [3.336, 9.4, 18.556], [6.605, 7.672, 22.7], [3.912, 6.051, 18.48], [6.083, 0.472, 17.303], [7.752, 9.425, 22.271], [3.595, 2.466, 18.602], [10.063, 0.651, 18.991], [2.429, 0.891, 18.758], [2.502, 5.924, 22.271], [6.279, 9.423, 20.885], [2.501, 2.425, 22.279], [9.04, 4.176, 22.648], [2.054, 2.713, 15.387], [1.348, 0.674, 22.703], [5.085, 2.051, 13.537], [4.429, 9.56, 16.874], [10.026, 7.661, 19.044], [7.914, 4.282, 18.686], [9.039, 0.673, 22.649], [5.2, 5.534, 16.982], [4.957, 4.136, 19.107], [9.397, 5.801, 18.475], [6.597, 0.674, 22.7], [0.895, 0.34, 14.559], [3.79, 0.677, 22.648], [1.352, 4.178, 22.706], [10.417, 7.677, 21.172], [9.305, 2.596, 18.427], [0.936, 7.94, 16.609], [10.416, 4.173, 21.18], [4.797, 7.725, 19.094], [9.007, 5.926, 20.688], [9.044, 7.678, 22.641], [3.76, 5.922, 20.688], [2.501, 9.428, 22.269], [3.757, 2.429, 20.693], [5.164, 4.17, 21.179], [1.398, 9.64, 17.656], [6.281, 5.92, 20.889], [1.174, 4.027, 16.531], [6.467, 7.624, 14.804], [1.36, 8.321, 14.711], [1.045, 0.749, 18.014], [1.952, 9.749, 14.389], [8.339, 6.263, 16.807], [6.368, 1.406, 12.927], [7.074, 4.314, 15.761], [7.321, 9.685, 18.128], [9.633, 8.888, 16.574], [0.473, 6.018, 17.121], [6.99, 7.518, 12.212], [3.784, 1.151, 13.419], [9.542, 3.944, 16.542], [6.348, 10.38, 15.365], [0.285, 6.762, 12.889], [1.648, 5.456, 14.784], [8.576, 9.859, 14.494], [4.688, 3.516, 13.088]]}, "structure_after_r2SCAN": {"cell_angstrom": [10.5, 10.5, 28.0], "elements": "O O O O Si O Si O O O O O Si O O Si Si Si O Si Si O O O Si O Si O O Si O O O Si O O O O O Si Si O O Si O O O O O Si Si O O O O O O Si Si O Si O O O Si Si O O Si O O Si O Hf Hf O O O O O O O O O O O O Hf O O Hf Hf O O O Hf Hf O O Hf O Hf Hf O Hf Hf Hf Hf O O Hf O Hf O O O O O O O O O O Hf O O O O Hf Hf Hf Hf O O O O Hf O Hf O O Hf O O Be Be O Be O O O O Be Be O O Sr O Sr Be", "tags": "0100111100100001010001101111000100100000111011001000101111110001101011012121122222111221122212221112111211211122221211112111212221121222222121111111111111111111", "positions_angstrom": [[7.958, 3.794, 7.655], [6.372, 8.803, 10.021], [5.118, 6.359, 5.354], [9.864, 5.05, 6.104], [2.982, 9.525, 9.672], [1.033, 2.762, 9.892], [4.458, 4.325, 10.182], [7.859, 8.894, 12.115], [9.252, 0.925, 7.806], [0.346, 1.408, 5.673], [4.182, 3.727, 11.596], [6.62, 9.999, 7.668], [1.799, 3.466, 8.617], [5.679, 4.941, 7.443], [5.818, 0.955, 5.496], [3.176, 5.875, 14.011], [1.825, 1.175, 6.35], [7.034, 9.872, 11.113], [1.164, 7.209, 6.561], [4.845, 2.131, 6.046], [5.746, 4.946, 5.811], [5.976, 3.832, 9.674], [8.045, 1.563, 13.125], [1.703, 10.051, 6.356], [0.935, 1.223, 10.484], [6.0, 0.201, 11.983], [8.088, 5.002, 12.618], [9.059, 5.324, 14.007], [5.318, 7.782, 7.684], [0.31, 5.913, 7.135], [3.46, 8.271, 6.01], [2.972, 6.456, 12.471], [8.858, 8.914, 8.835], [5.643, 9.071, 8.618], [3.348, 8.365, 10.749], [2.117, 8.838, 8.435], [7.311, 4.863, 5.346], [4.976, 3.59, 5.294], [1.847, 2.175, 7.638], [2.095, 8.552, 6.836], [9.786, 7.698, 9.284], [4.244, 4.642, 14.048], [7.96, 0.395, 10.195], [9.296, 1.217, 6.176], [8.905, 3.771, 11.928], [3.29, 3.893, 9.103], [4.357, 10.012, 8.935], [9.771, 6.56, 8.161], [4.093, 7.005, 14.793], [6.4, 3.652, 8.127], [5.002, 7.804, 6.084], [8.697, 2.614, 5.6], [0.14, 7.571, 10.545], [8.28, 0.032, 5.627], [0.098, 0.111, 9.634], [10.318, 1.401, 11.668], [4.432, 5.978, 10.271], [9.094, 0.026, 9.117], [9.367, 2.343, 12.606], [8.153, 6.389, 11.824], [6.719, 10.214, 6.031], [3.318, 1.574, 5.773], [5.481, 2.404, 7.556], [2.45, 1.73, 12.752], [1.405, 1.836, 13.97], [8.514, 4.124, 6.158], [2.333, 0.331, 10.407], [6.064, 8.851, 5.406], [8.696, 4.889, 15.537], [5.445, 7.505, 12.258], [1.253, 4.799, 7.868], [4.125, 7.084, 11.409], [6.454, 2.261, 20.58], [9.32, 9.243, 18.173], [7.919, 2.259, 21.972], [3.57, 10.048, 13.808], [10.606, 4.025, 18.778], [1.201, 5.762, 20.583], [1.202, 9.266, 20.58], [1.204, 2.265, 20.589], [9.177, 9.275, 20.382], [3.965, 7.515, 22.339], [7.705, 1.815, 17.242], [0.698, 2.033, 17.134], [2.819, 4.062, 17.691], [6.771, 4.007, 22.402], [3.928, 9.276, 20.383], [5.882, 5.752, 14.759], [6.595, 4.752, 13.094], [3.964, 4.013, 22.349], [5.341, 7.51, 20.873], [7.924, 5.758, 21.971], [2.81, 7.316, 17.564], [1.526, 7.514, 22.392], [9.18, 2.262, 20.39], [5.335, 0.512, 20.872], [6.5, 3.639, 17.295], [10.476, 2.676, 13.767], [5.121, 2.182, 16.829], [10.585, 0.514, 20.874], [5.092, 0.424, 18.718], [5.128, 8.943, 14.576], [3.553, 9.265, 18.221], [6.777, 7.509, 22.398], [4.088, 5.908, 18.206], [6.24, 0.337, 16.958], [7.924, 9.263, 21.968], [3.765, 2.318, 18.306], [10.251, 0.475, 18.679], [2.606, 0.744, 18.472], [2.674, 5.762, 21.968], [6.451, 9.261, 20.583], [2.672, 2.263, 21.977], [9.211, 4.013, 22.346], [2.181, 2.687, 15.114], [1.52, 0.511, 22.401], [5.068, 2.007, 13.427], [4.628, 9.429, 16.511], [10.171, 7.51, 18.763], [8.066, 4.099, 18.418], [9.211, 0.511, 22.347], [5.401, 5.404, 16.75], [5.139, 3.961, 18.816], [9.523, 5.649, 18.203], [6.768, 0.512, 22.398], [0.954, 0.306, 14.342], [3.962, 0.514, 22.345], [1.523, 4.016, 22.404], [10.589, 7.514, 20.87], [9.454, 2.426, 18.138], [1.131, 7.793, 16.328], [10.588, 4.011, 20.878], [4.99, 7.576, 18.795], [9.178, 5.764, 20.386], [9.216, 7.516, 22.339], [3.931, 5.759, 20.386], [2.673, 9.266, 21.967], [3.929, 2.266, 20.391], [5.336, 4.008, 20.877], [1.635, 9.508, 17.302], [6.452, 5.757, 20.587], [1.305, 3.931, 16.352], [6.652, 7.541, 14.546], [1.462, 8.268, 14.424], [1.226, 0.598, 17.719], [2.031, 9.709, 14.144], [8.462, 6.127, 16.546], [6.402, 1.338, 12.964], [7.226, 4.182, 15.463], [7.488, 9.564, 17.782], [9.831, 8.741, 16.315], [0.606, 5.893, 16.906], [7.08, 7.51, 12.151], [3.798, 1.078, 13.204], [9.681, 3.829, 16.269], [6.519, 10.333, 14.996], [0.422, 6.649, 12.713], [1.776, 5.464, 14.665], [8.875, 9.872, 14.287], [4.61, 3.433, 12.999]]}, "run_times": ["melt and quench of 2 cells with the learned potential PET-MAD, 64 runs (160 atoms): 2,404 to 5,234 s each on 4 vCPUs (AMD EPYC, Intel Xeon).", "r²SCAN relaxation, 128 runs (160 atoms): 104 to 851 s each on 16 vCPUs (AMD EPYC, Intel Xeon).", "HSE06 single point, 4 runs (160 atoms): 372 to 573 s each on 16 vCPUs (AMD EPYC, Intel Xeon)."]}